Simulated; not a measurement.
{"formula": "Sr3NbV2O9", "space_group": "P2", "property": "lattice thermal conductivity", "of": {"temperature_K": 300}, "method": {"name": "harmonic phonons by finite displacements in r²SCAN+U", "program": "Our DFT code for the forces and phonopy 4.13 for the interpolation, with our own scripts for the force constants and sums", "known_error": "In our tests of r²SCAN, 11 of 136 crystals with a measured structure had an imaginary mode, and in 7 crystals whose lowest mode was at 20i to 73i cm⁻¹, VASP's lay within 9 cm⁻¹ of it."}, "notes": ["Wavevectors q are in the reciprocal axes of the conventional cell.", "The remaining notes are on the crystal's structure and ground state.", "In our tests on oxides, the gap in r²SCAN with a U missed measured ones by 0.5 eV on average, and was about as often too wide as too narrow.", "r²SCAN+U can choose the wrong magnetic order, or give one to a crystal that really has none.", "With a U, an order of the d orbitals can distort a crystal far more than it really does."], "caution": "Some of these results are doubtful; see the notes after them.", "values": {"conductivity_W_per_m_K": null}, "structure": {"cell": {"a": 6.806, "b": 5.552, "c": 9.617, "beta": 90.1}, "sites": [["Sr", "1a", 0, 0, 0], ["Sr", "1b", 0, 0.4843, 0.5], ["Sr", "2e", 0.3281, 0.4897, 0.1663], ["Sr", "2e", 0.3305, 0.9942, 0.6654], ["Nb", "1c", 0.5, 0.9928, 0], ["Nb", "1d", 0.5, 0.4908, 0.5], ["V", "2e", 0.1538, 0.497, 0.8311], ["V", "2e", 0.156, 0.9899, 0.3343], ["O", "1a", 0, 0.4844, 0], ["O", "1b", 0, 0.9839, 0.5], ["O", "2e", 0.0045, 0.2366, 0.752], ["O", "2e", 0.0079, 0.73, 0.7531], ["O", "2e", 0.3297, 0.9933, 0.1663], ["O", "2e", 0.331, 0.2432, 0.417], ["O", "2e", 0.3314, 0.4924, 0.667], ["O", "2e", 0.3315, 0.7457, 0.9164], ["O", "2e", 0.3327, 0.7433, 0.4136], ["O", "2e", 0.3348, 0.2522, 0.9146]], "relaxed_in": "r²SCAN+U (U = 1 eV on V)", "starting_structure": "a calculated one from the Alexandria database"}, "ground_state": {"method": "r²SCAN+U", "program": "our DFT code", "energy_above_hull_meV_per_atom": 0, "magnetic_order": "antiferromagnetic"}, "notes_on_the_results": {"notes": ["No conductivity was calculated, since the Boltzmann equation needs every phonon to be real.", "There are imaginary modes at 1 of the 8 wavevectors that were calculated. The lowest calculated mode is 63i cm⁻¹ at q = (1/2, 0, 0). It has 100% of its kinetic energy on O. O moves furthest. So the crystal would distort at 0 K, unless zero-point motion prevents it. Heat can make such a structure stable, which harmonic phonons can't show.", "Its d or f orbitals are ordered, and how its modes split depends on which of their states the search found.", "The remaining notes are on the crystal's structure and ground state.", "The crystal's relaxation began in space group P-3m1 with 15 atoms in the primitive cell, and didn't keep that symmetry.", "Against the structure on which the magnetic orders were first compared, the lowest one's relaxation shifts atoms by up to 0.06 Å."]}, "run_times": {"this_property": ["Our DFT code, r²SCAN+U single point, 417 runs (spin-polarised): from 2.7 min (60 atoms, 72 k-points) to 28 min (120 atoms, 36 k-points) on 16 vCPUs, summing to 54 h.", "Our DFT code, PBEsol+U single point, 4 runs (60 atoms, spin-polarised): from 24 s (12 k-points) to 1.8 min (72 k-points) on 16 vCPUs (AMD EPYC), summing to 4.0 min.", "Our DFT code, PBEsol+U search for the lowest filling of the orbitals (60 atoms, 9 k-points, spin-polarised, light settings): 5.5 min on 16 vCPUs (AMD EPYC).", "Our DFT code, PBEsol+U relaxation (60 atoms, 32 k-points, spin-polarised, 8 steps): 2.0 min on 16 vCPUs (AMD EPYC).", "Our DFT code, PBEsol+U single point with band energies, 3 runs (60 atoms, 60 k-points, spin-polarised): from 1.9 min (bands at 15 k-points) to 4.3 min (bands at 51 k-points) on 16 vCPUs, summing to 9.7 min.", "Our DFT code, PBEsol+U DFPT permittivity and Born charges with their ground state (60 atoms, 36 k-points, further k-points of its own for the field's response, spin-polarised): 15 min on 16 vCPUs (AMD EPYC).", "phonopy, phonon spectrum and thermal properties from given force constants (30 atoms): 26 s on 4 vCPUs (Intel Xeon).", "phonopy, phonon density of states from given force constants (30 atoms): 6 s on 4 vCPUs (Intel Xeon).", "Together these used 879 vCPU-hours."]}}